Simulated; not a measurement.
{"formula": "Ti2InC", "space_group": "P6_3/mmc", "property": "electric field gradients and quadrupole couplings", "method": {"name": "r²SCAN", "program": "dft", "known_error": "In our tests on 74 crystals, 83 quadrupole couplings of various elements lay typically 10% from the measured ones, and within 25% four times in five, though small ones can be far off."}, "notes": ["The gradients are for atoms at rest. Vzz is the tensor's principal value of largest size. A coupling is the size of eQVzz/h, for the isotope's tabulated quadrupole moment Q (Stone, IAEA, INDC(NDS)-0833, 2021).", "Spin–orbit coupling is left out, which can move the gradients at and beside In. In our tests it moved some heavy elements' by next to nothing, and Bi's in Bi₂Se₃ by over half."], "caution": "Some of these results are doubtful; see the notes after them.", "structure": {"cell": {"a": 3.132, "c": 14.139}, "sites": [["Ti", "4f", "1/3", "2/3", 0.5785], ["In", "2c", "1/3", "2/3", 0.25], ["C", "2a", 0, 0, 0]], "relaxed_in": "r²SCAN", "starting_structure": "a calculated one from the Materials Project"}, "values": {"sites": {"Ti": {"Vzz_1e21_V_per_m2": 2.8, "asymmetry": 0.0, "isotope": "49Ti", "quadrupole_coupling_size_MHz": 16.7, "highest_NQR_line_MHz": 3.58}, "In": {"Vzz_1e21_V_per_m2": -24.0, "asymmetry": 0.0, "Vzz_axis": "along c", "isotope": "115In", "quadrupole_coupling_size_MHz": 448, "highest_NQR_line_MHz": 74.6}, "C": {"Vzz_1e21_V_per_m2": 0.22, "asymmetry": 0.0}}}, "ground_state": {"method": "r²SCAN", "program": "dft", "energy_above_hull_meV_per_atom": 0, "magnetic_order": "none"}, "notes_on_the_results": {"notes": ["By Löwdin's projections, In's p orbital along the axis of Vzz holds 1.09 electrons, and the two across it 0.66 each on average. These counts move charge from anions to cations, so they compare only between sites with like neighbours, and to about 0.03 electron. They can explain a change of tens of percent in a gradient, but no smaller one.", "At Ti and C, a coarser mesh of k-points may change the gradient by up to a quarter, or by 0.04 × 10²¹ V/m² where it is small."]}, "run_times": {"this_property": ["r²SCAN single point with electric field gradients (8 atoms, 4,056 k-points): 7 s on 16 vCPUs (AMD EPYC).", "r²SCAN single point with electric field gradients (8 atoms, 2,000 k-points): 7 s on 4 vCPUs (AMD EPYC).", "r²SCAN single point (8 atoms, 1,024 k-points): 7 s on 4 vCPUs (AMD EPYC).", "Together these used 2.8 vCPU-minutes."]}}